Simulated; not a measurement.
{"series": "Ir adatoms on Ti(0001), under strain", "what_changes": "the biaxial strain", "about": "These values are gathered from the members' own records, and the series may have further members that aren't given here. A pair of members is compared in the methods that have both. The methods disagree on it if two put it in opposite orders, each by more than any stated margin, and it's otherwise too close to tell if one is within that margin. Signs are counted likewise. A percentage is null where the mean size is within the margin. Agreement between methods doesn't show that they're right.", "quantities": [{"quantity": "barrier for hopping, in the easiest direction, in eV", "methods_and_checks": [{"for": ["3% of biaxial compression", "1.5% of biaxial compression", "1.5% of biaxial tension", "3% of biaxial tension"], "about": "Plane-wave PAW in the DFT code. Sites and paths were searched on a learned potential that was corrected to each member's first method, and were converged in every semilocal one, while any hybrid's values are single points. A barrier for hopping is the highest saddle on the lowest route that was found from the adatom's lowest site to a copy of it, less that site's energy. On flat faces, mostly of metals, r²SCAN+rVV10's barriers have a median error of 26% against 87 measurements, which misses our mark of 20%. No strained, capped, alloyed or partly covered metal was among them."}, {"for": ["no strain"], "about": "Plane-wave PAW in the DFT code. Sites and paths were searched on a learned potential that was corrected to each member's first method, and were converged in every semilocal one, while any hybrid's values are single points. A barrier for hopping is the highest saddle on the lowest route that was found from the adatom's lowest site to a copy of it, less that site's energy. On flat faces, mostly of metals, r²SCAN+rVV10's barriers have a median error of 26% against 87 measurements, which misses our mark of 20%."}], "members": [{"member": "3% of biaxial compression", "note": "Its own record lists a doubt.", "PBEsol": 0.338, "r²SCAN+rVV10": 0.289, "RPBE": 0.289}, {"member": "1.5% of biaxial compression", "note": "Its own record lists a doubt.", "PBEsol": 0.34, "r²SCAN+rVV10": 0.289, "RPBE": 0.291}, {"member": "no strain", "note": "Its own record lists a doubt.", "PBEsol": 0.33, "r²SCAN+rVV10": 0.272, "RPBE": 0.293}, {"member": "1.5% of biaxial tension", "PBEsol": 0.326, "r²SCAN+rVV10": 0.21, "RPBE": 0.287}, {"member": "3% of biaxial tension", "note": "Its own record lists a doubt.", "PBEsol": 0.343, "r²SCAN+rVV10": 0.197, "RPBE": 0.273}], "agreement": {"margin": 0.02, "all methods": {"on_each_member's_sign": {"agree": 5, "disagree": 0}, "on_each_pair's_order": {"agree": 0, "disagree": 0, "too_close_to_tell": 10}}, "r²SCAN+rVV10 against PBEsol": {"on_each_member's_sign": {"agree": 5, "disagree": 0}, "on_each_pair's_order": {"agree": 0, "disagree": 0, "too_close_to_tell": 10}, "mean_difference": -0.084, "mean_absolute_difference_as_percent_of_the_mean_size": 25.0, "mean_absolute_difference_in_changes_between_members_as_percent_of_their_mean_size": null}, "RPBE against PBEsol": {"on_each_member's_sign": {"agree": 5, "disagree": 0}, "on_each_pair's_order": {"agree": 0, "disagree": 0, "too_close_to_tell": 10}, "mean_difference": -0.0488, "mean_absolute_difference_as_percent_of_the_mean_size": 14.5, "mean_absolute_difference_in_changes_between_members_as_percent_of_their_mean_size": null}}}, {"quantity": "adsorption energy, in eV", "methods_and_checks": ["Plane-wave PAW in the DFT code. Sites and paths were searched on a learned potential that was corrected to each member's first method, and were converged in every semilocal one, while any hybrid's values are single points. An adsorption energy is from the clean slab and the free atom, and is negative where the atom binds. Against 26 measured adsorption energies of metal atoms, nearly all on metals, r²SCAN+rVV10's median error is 26% (0.53 eV; always guessing the measured median gives 15%), and it binds too strongly in 21. That misses our mark of 10%."], "members": [{"member": "3% of biaxial compression", "note": "Its own record lists a doubt.", "PBEsol": -9.328, "r²SCAN+rVV10": -8.21, "RPBE": -7.682}, {"member": "1.5% of biaxial compression", "note": "Its own record lists a doubt.", "PBEsol": -9.276, "r²SCAN+rVV10": -8.111, "RPBE": -7.674}, {"member": "no strain", "note": "Its own record lists a doubt.", "PBEsol": -9.241, "r²SCAN+rVV10": -8.038, "RPBE": -7.667}, {"member": "1.5% of biaxial tension", "PBEsol": -9.239, "r²SCAN+rVV10": -7.971, "RPBE": -7.655}, {"member": "3% of biaxial tension", "note": "Its own record lists a doubt.", "PBEsol": -9.245, "r²SCAN+rVV10": -7.966, "RPBE": -7.643}], "agreement": {"margin": 0.02, "all methods": {"on_each_member's_sign": {"agree": 5, "disagree": 0}, "on_each_pair's_order": {"agree": 3, "disagree": 0, "too_close_to_tell": 7}}, "r²SCAN+rVV10 against PBEsol": {"on_each_member's_sign": {"agree": 5, "disagree": 0}, "on_each_pair's_order": {"agree": 7, "disagree": 0, "too_close_to_tell": 3}, "mean_difference": 1.21, "mean_absolute_difference_as_percent_of_the_mean_size": 13.0, "mean_absolute_difference_in_changes_between_members_as_percent_of_their_mean_size": 199.5}, "RPBE against PBEsol": {"on_each_member's_sign": {"agree": 5, "disagree": 0}, "on_each_pair's_order": {"agree": 3, "disagree": 0, "too_close_to_tell": 7}, "mean_difference": 1.6, "mean_absolute_difference_as_percent_of_the_mean_size": 17.3, "mean_absolute_difference_in_changes_between_members_as_percent_of_their_mean_size": 76.1}}}]}